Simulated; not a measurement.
{"formula": "LiMgPO4", "space_group": "Pnma", "property": "the electronic and static permittivities, Born charges and optical vibrations at Γ", "method": {"name": "the dielectric response, starting from the crystal as relaxed in B3LYP", "program": "our DFT code", "run_in": "B3LYP", "as_run": ["Our DFT code calculated the response to a field and the vibrations at Γ by perturbation theory in B3LYP, for the relaxed crystal. The force constants come from a coarser k-mesh than usual, and are corrected by the change that r²SCAN shows between the two."], "by_quantity": ["birefringence: B3LYP, of the electrons alone, at long wavelengths; in size", "refractive index: B3LYP, of the electrons alone, at long wavelengths"], "in_general": "Perturbation theory gives the electronic permittivity and, except in most magnets, the Born charges. Where it can't take the ground state's functional, another stands in. Harmonic vibrations give the ions' part. Against measurements, r²SCAN's electronic permittivity was typically 5% off (HSE06's 2%), at worst 31% high or 66% low, and the top frequency 3%. Across 120 crystals, r²SCAN's static permittivity was typically 4% off below 20, and 21% above. Our DFT code gives the electrons' response and force constants. A repeat uses VASP. Our own scripts take slopes where runs give only forces or Berry phases, impose symmetry and sum rules, find the modes, and apply Gonze and Lee's formulas."}, "notes": ["Our DFT code calculated the response to a field and the vibrations at Γ by perturbation theory in B3LYP, for the relaxed crystal. The force constants come from a coarser k-mesh than usual, and are corrected by the change that r²SCAN shows between the two."], "values": {"electronic_permittivity": 2.51, "static_permittivity": 8.2, "refractive_index": 1.586, "birefringence": 0.017, "lowest_optical_vibration_at_Γ_in_cm⁻¹": 107, "highest_vibration_at_Γ_without_the_longitudinal_shift_in_cm⁻¹": 1147, "highest_vibration_at_Γ_with_the_longitudinal_shift_in_cm⁻¹": 1184}, "structure": {"cell": {"a": 10.208, "b": 5.937, "c": 4.711}, "sites": [["Li", "4a", 0, 0, 0], ["Mg", "4c", 0.2215, 0.25, 0.4822], ["P", "4c", 0.4047, 0.25, 0.9177], ["O", "4c", 0.0459, 0.25, 0.698], ["O", "4c", 0.3981, 0.25, 0.2411], ["O", "8d", 0.1659, 0.5446, 0.2813]], "relaxed_in": "B3LYP", "starting_structure": "a measured one from the Crystallography Open Database"}, "notes_on_the_results": {"notes": ["Electronic permittivity ε∞, with the ions held: 2.50 along a, 2.50 along b and 2.55 along c, with a mean of 2.51. Well below the gap and above the vibrations, the mean gives a refractive index of 1.586, and the birefringence is 0.017.", "Born charges in e, as means over directions: Li +1.10 (principal values +0.80, +1.16 and +1.32), Mg +2.17, P +3.25, O1 −1.61 (principal values −2.17, −1.34 and −1.31), O2 −1.62 (principal values −2.37, −1.26 and −1.23), O3 −1.65 (principal values −2.23, −1.48 and −1.23).", "Static permittivity, with the ions free and the cell held: 8.01 along a, 8.54 along b and 8.07 along c, with a mean of 8.21. Of the 5.69 that the ions add to the mean, 0.76 comes from the vibration at 228 cm⁻¹ (kinetic energy 57% Li, 19% Mg and 14% O), 0.75 from that at 153 cm⁻¹ (88% Li and 11% O) and 0.47 from that at 281 cm⁻¹ (54% Mg, 29% O and 12% Li). The polar vibrations' mean frequency, weighted by what each adds and taken over inverse squares, is 254 cm⁻¹.", "Optical vibrations at Γ, without the longitudinal shift, run from 107 to 1147 cm⁻¹, and number 81. The lowest one's kinetic energy is 46% O, 25% P, 18% Li and 11% Mg, and the highest one's 56% O and 43% P. With the field that a long polar wave brings, the highest frequency in any direction is 1184 cm⁻¹."]}, "run_times": {"this_calculation": ["Our DFT code, B3LYP DFPT Γ-point phonons with their ground state (28 atoms, 18 k-points): 21 min on 16 vCPUs (AMD EPYC).", "Our DFT code, r²SCAN DFPT Γ-point phonons with their ground state, 2 runs (28 atoms): 18 s (18 k-points) and 52 s (36 k-points) on 16 vCPUs.", "Our DFT code, B3LYP single point (28 atoms, 12 k-points): 9 s on 16 vCPUs (AMD EPYC).", "Our DFT code, B3LYP DFPT permittivity and Born charges with their ground state (28 atoms, 12 k-points): 2.7 min on 16 vCPUs (AMD EPYC).", "Together these used 6.7 vCPU-hours."]}}